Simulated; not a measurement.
{"formula": "K2As2P", "space_group": "Fmmm", "property": "band gap", "method": {"name": "HSE06, without phonons or spin–orbit coupling, but for the values that name the coupling", "program": "dft", "known_error": "In our tests on 27 semiconductors to which it gave under 1 eV, HSE06 missed the measured gap by 0.2 eV on average."}, "notes": ["HSE06's band edges were sought on its k-mesh, at points where the ground state's bands lie at or near their edges, and where its own levels pointed to a narrower gap. So a place that symmetry doesn't fix is usually taken from those bands, and is only rough.", "Coordinates of k are in the reciprocal axes of the conventional cell."], "values": {"band_gap_eV": 0.99, "gap_type": "indirect, but nearly direct", "valence_top_at": "zone-boundary point k = (0, 1, 0)", "conduction_bottom_at": "near k = (0.17, 1, 0)", "least_direct_gap_eV": 1.0, "least_direct_gap_at": "zone-boundary point k = (0, 1, 0)", "band_gap_with_spin_orbit_eV": 0.98}, "structure": {"cell": {"a": 8.456, "b": 9.652, "c": 14.655}, "sites": [["K", "8f", 0.25, 0.25, 0.25], ["K", "8h", 0, 0.2433, 0], ["As", "16n", 0.235, 0, 0.4182], ["P", "8i", 0, 0, 0.3419]], "relaxed_in": "r²SCAN+rVV10", "starting_structure": "a calculated one from the Open Quantum Materials Database"}, "ground_state": {"method": "r²SCAN+rVV10", "program": "dft", "energy_above_hull_meV_per_atom": 19, "band_gap_eV": 0.66, "magnetic_order": "none"}, "notes_on_the_results": {"notes": ["At their nearest, the two edges' k-points lie 0.12 Å⁻¹ apart.", "The gap with spin–orbit coupling is HSE06's, less the 0.01 eV that the coupling takes from the gap in r²SCAN on this structure."]}, "run_times": {"this_property": ["HSE06 single point with band energies (10 atoms, 63 k-points, bands at 8 k-points): 25 s on 16 vCPUs (AMD EPYC).", "r²SCAN single point, 2 runs (10 atoms): 7 s (32 k-points) and 12 s (147 k-points) on 4 vCPUs (Intel Xeon).", "r²SCAN single point with band energies (10 atoms, 75 k-points, bands at 88 k-points): 6 s on 16 vCPUs (AMD EPYC).", "r²SCAN single point with band energies, 3 runs (10 atoms, 75 k-points, bands at 11 k-points): 10 to 11 s each on 4 vCPUs (Intel Xeon), summing to 32 s.", "r²SCAN+SOC single point with band energies (10 atoms, 63 k-points, with a search for the band edges over many further k-points): 15 s on 16 vCPUs (Intel Xeon).", "Together these used 16 vCPU-minutes.", "Of these, the runs added for a study of the band edges with spin–orbit coupling (methods run: r²SCAN, r²SCAN+SOC) used 9.0 vCPU-minutes.", "A calculation may also rest on runs that weren't added for it."]}}